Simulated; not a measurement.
{"formula": "Ag12Zn3Ga", "space_group": "P4/mmm", "property": "orbital make-up of the electronic states", "method": {"name": "r²SCAN, with Löwdin's projections of the states", "program": "our DFT code", "known_error": "In our tests on 61 crystals, our DFT code and VASP agreed within 0.05 eV on a centre and 1 point on a share nine times in ten, but another choice of orbitals often changes a share by 10 to 60% of itself, and typically moves a centre by 0.1 eV, or by 0.3 for an early metal's d and 0.7 for a metal's p."}, "notes": ["Our DFT code projects the states on free atoms' orbitals, made orthogonal by Löwdin's method, and our own script averages over energy, so counts and shares are approximate.", "A shell's centre is the mean energy of the middle 80% of its filled states, over all its element's atoms, and its marks are the means around their 10% and 90% points. Its count includes its share of the bonds, so a formally empty shell has one too.", "In our tests against measurement (in arXiv:1505.05245 and arXiv:2007.11150), r²SCAN put the d states of Zn and Cd 1.6 to 3.2 eV too high.", "Energies are from the Fermi level, and states are counted down to −12 eV, or −17 for Zn 3d, Ga 4s and Ga 4p. A shell may have gaps between its marks, so its centre is a mean and needn't be a level. Weight in a distant band can pull a mark far out, and the centre too.", "Densities of states are of both spins, and are converged to about 5%, except beside narrow peaks and in dips. Those at the Fermi level are averaged over about 0.1 eV, so beside a steep edge they take in its tail."], "caution": "Some of these results are doubtful; see the notes after them.", "values": {"filled_shells": {"Ag 4d": {"electrons_per_atom": 9.9, "centre_eV": -5.1, "lower_mark_eV": -6.4, "upper_mark_eV": -3.8}, "Zn 3d": {"electrons_per_atom": 10.0, "centre_eV": -7.74, "lower_mark_eV": -7.9, "upper_mark_eV": -7.1}, "Ga 4s": {"electrons_per_atom": 1.5, "centre_eV": -6.39, "lower_mark_eV": -8.9, "upper_mark_eV": -1.6}, "Ga 4p": {"electrons_per_atom": 2.6, "centre_eV": -3.35, "lower_mark_eV": -6.6, "upper_mark_eV": -0.5}}, "states_at_the_fermi_level_per_eV_per_atom": 0.27, "mean_states_per_eV_per_atom_in_ranges_from_the_fermi_level": {"−1.5 to 0 eV": 0.26, "−0.3 to 0 eV": 0.25, "0 to 0.3 eV": 0.29, "0 to 1.5 eV": 0.27}, "shares_at_the_fermi_level_percent": {"Ga 4p": 14, "Ag 4d": 12, "Ga 4s": 2, "the rest": 71}, "states_at_the_fermi_level_per_eV_per_atom_of_its_element": {"Ag 4d": 0.044, "Zn 3d": 0.004, "Ga 4s": 0.095, "Ga 4p": 0.62}}, "structure": {"cell": {"a": 4.051, "c": 16.172}, "sites": [["Ag", "1a", 0, 0, 0], ["Ag", "1b", 0, 0, 0.5], ["Ag", "2g", 0, 0, 0.2484], ["Ag", "4i", 0, 0.5, 0.1241], ["Ag", "4i", 0, 0.5, 0.373], ["Zn", "1c", 0.5, 0.5, 0], ["Zn", "2h", 0.5, 0.5, 0.2483], ["Ga", "1d", 0.5, 0.5, 0.5]], "relaxed_in": "r²SCAN", "starting_structure": "a calculated one from the Alexandria database"}, "ground_state": {"method": "r²SCAN", "program": "our DFT code", "energy_above_hull_meV_per_atom": 24, "magnetic_order": "none"}, "notes_on_the_results": {"notes": ["Within 1.5 eV of the Fermi level the density of states, per eV and atom and averaged over about 0.1 eV, is highest (0.33) at −0.75 eV. Within 1.5 eV of the Fermi level it is lowest (0.17) at −1.40 eV.", "The rest of the states lies in shells that aren't named, such as most elements' outer s, or in no orbital, as between the atoms. At the Fermi level it is so large that the named shells are a poor description. Most metals' empty p shells aren't projected on, so their neighbours' counts and shares take in part of that weight."]}, "run_times": {"this_property": ["Our DFT code, r²SCAN single point with density of states (16 atoms, 243 k-points, 1,024-point k-mesh for the density of states): 20 s on 16 vCPUs (AMD EPYC)."]}}